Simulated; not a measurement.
{"formula": "FeNi2Pd6", "space_group": "P-3", "property": "plasma frequency and Fermi velocity", "method": {"name": "r²SCAN", "program": "The DFT code and BoltzTraP2 26.3.1", "known_error": "In our tests on 28 metals, its plasma frequencies missed the measured ones by 13% in the median and were mostly too high, most of all in the magnets Fe and FeSn, at 1.7 and 2.6 times the measured."}, "notes": ["BoltzTraP2 interpolated the bands from 878 irreducible k-points. The sums over the Fermi surface are at 300 K, without spin–orbit coupling. The plasma frequency is Drude's, unscreened. All electrons are taken to have one mean free path λ, which isn't calculated. Correlations that make electrons heavier are left out.", "These are the figures of the magnetic order that is given, and can change much with that order.", "The remaining notes are on the crystal's structure and ground state.", "r²SCAN puts the magnetic metals Cr, Fe and Co too low in energy beside many of their compounds, so one that has been made can seem unstable, most of all where that element is among its competing phases.", "r²SCAN can give a metal moments that are too large, or that the real one lacks, and can choose the wrong order."], "structure": {"cell": {"a": 7.287, "c": 2.73}, "sites": [["Fe", "1a", 0, 0, 0], ["Ni", "2d", "1/3", "2/3", 0.2199], ["Pd", "6g", 0.0418, 0.3565, 0.7414]], "relaxed_in": "r²SCAN", "starting_structure": "a calculated one from the Alexandria database"}, "values": {"plasma_frequency_eV": 5.1, "rms_fermi_velocity_1e5_m_per_s": 4.6, "resistivity_times_mean_free_path_1e-16_ohm_m2": 11.5, "lowest_plasma_frequency_eV": 4.55, "highest_plasma_frequency_eV": 6.05, "resistivity_times_mean_free_path_along_best_axis_1e-16_ohm_m2": 7.63, "resistivity_times_mean_free_path_along_worst_axis_1e-16_ohm_m2": 15.3, "spin_polarisation_of_current_percent": 51}, "ground_state": {"method": "r²SCAN", "program": "dft", "energy_above_hull_meV_per_atom": 69, "magnetic_order": "ferromagnetic"}, "notes_on_the_results": {"notes": ["The plasma frequency is 4.55 eV in the ab plane and 6.05 along c, with a root mean square of 5.10.", "The resistivity times λ is 15.3 × 10⁻¹⁶ Ω m² in the ab plane and 7.63 along c, with a harmonic mean of 11.5.", "The mean plasma frequency is 4.42 eV for the majority spin and 2.53 eV for the minority spin, which add in squares. In these sums the two spins have 0.12 and 0.53 states per eV and atom, with root-mean-square velocities of 9.25 and 2.54 × 10⁵ m/s. With one relaxation time, the current's spin polarisation is 51%, in favour of the majority spin.", "The remaining notes are on the crystal's structure and ground state.", "The crystal lies 69 meV per atom above another structure of this formula, one from OQMD in space group Fmmm."]}, "run_times": {"this_property": ["r²SCAN single point with band energies, 7 runs (9 atoms, 672 k-points, spin-polarised): from 41 s (bands at 116 k-points) to 2.3 min (bands at 320 k-points) on 16 vCPUs (Intel Xeon), summing to 7.5 min.", "BoltzTraP2, band interpolation and Boltzmann transport, 3 runs (9 atoms, 25 bands): from 49 s (305 irreducible k-points) to 55 s (878 irreducible k-points) on 4 vCPUs (AMD EPYC), summing to 2.6 min.", "Together these used 2.2 vCPU-hours."]}}